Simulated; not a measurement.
{"formula": "Pb2ZrTiO6", "space_group": "R3m", "property": "a dopant's or impurity's charge states, levels and formation energy", "of": {"defect": "Y on Ti's site"}, "series": ["Guests on Ti's site in Pb2ZrTiO6 (R3m)", "Y on Ti's site in different crystals"], "results": {"r²SCAN": {"method": {"name": "r²SCAN supercell at one k-point, searched from several starting structures in PBEsol, corrected for its size, and set against HSE06's band edges", "program": "VASP 6.6.1 for the supercells and the alignment of the band edges, and our DFT code for the host's permittivities, gap in HSE06 and competing phases, with our own scripts for the search, the relaxations and the size correction", "known_error": "As it's run here, 23 levels of single acceptors were 0.20 eV from measured ones on average, or 48% of their mean depth, and mostly too deep. It gave no value for 1 more, which may be the harder ones. The tests of the method as it's run here weren't blind: the calculation, and our rules for which values count, were refined after results on those cases had been seen, though nothing was fitted to them. With earlier builds and no larger supercell, a blind test missed our pass mark on 15 acceptors, whose depths were 0.20 eV from measured ones on average (75% of the mean depth), and mostly too large. Formation energies were checked only for 8 interstitial 3d metals in Si, and were 0.43 eV (16%) from measured ones on average, and mostly too low.", "formation_energies": "They are VASP's, and aren't shifted to our DFT code's, since no repeat in that code gave one. Only one of the host's elements is set by our DFT code's formation energy of the host. VASP's PAW files here are lighter, and on 247 binary compounds such files' formation energies differed from our DFT code's by 2% on average, but by up to 0.6 eV an ion in oxides."}, "values": {"stable_charges": null, "transition_levels": null, "formation_energy_with_fermi_level_at_valence_band_top_eV": null, "formation_energy_with_fermi_level_in_mid_gap_eV": null}}, "HSE06": {"method": {"name": "HSE06 supercell at one k-point, with the atoms relaxed from where r²SCAN left them after a search in PBEsol, and also from where the other hybrid did, and corrected for its size", "program": "Our DFT code, after the semilocal runs in VASP 6.6.1, with our own scripts for the search, the relaxations and the size correction", "known_error": "As it's run here, 22 levels of single acceptors were 0.12 eV from measured ones on average, or 29% of their mean depth. It gave no value for 2 more, which may be the harder ones. The tests of the method as it's run here weren't blind: the calculation, and our rules for which values count, were refined after results on those cases had been seen, though nothing was fitted to them."}, "values": {"stable_charges": null, "transition_levels": null}}, "DD-RSH-CAM": {"method": {"name": "DD-RSH-CAM supercell at one k-point, with the atoms relaxed from where r²SCAN left them after a search in PBEsol, and also from where the other hybrid did, and corrected for its size", "program": "Our DFT code, after the semilocal runs in VASP 6.6.1, with our own scripts for the search, the relaxations and the size correction", "known_error": "As it's run here, 20 levels of single acceptors were 0.53 eV from measured ones on average, or 122% of their mean depth, and mostly too deep. We count that as a miss. It gave no value for 4 more, which may be the harder ones. The tests of the method as it's run here weren't blind: the calculation, and our rules for which values count, were refined after results on those cases had been seen, though nothing was fitted to them."}, "values": {"stable_charges": null, "transition_levels": null}}}, "agreement": "No functional gave this defect settled charges or levels, so there are none to compare.", "explaining_quantities": {"about": "These are for the first supercell, and the charges that came out stable, except those whose energy is only an estimate. Each functional relaxes from the last one's structure, and stops once it's predicted to gain under 8 meV more (16 in r²SCAN, after its first step), so distances may be a few hundredths of an Å off its own minimum, or still the last one's. One k-point can split bonds that should be equal, by as much as 6% for a soft centre in a narrow gap, and so a splitting of that size doesn't show a real distortion. A guest's move off its site may be false too. Orbitals are Kohn–Sham ones at the supercell's one k-point, which misses the band edges, and count from that functional's own valence-band top with no correction for the cell's charge, so they aren't transition levels. The nearest atoms needn't all be bonded.", "host_band_edges_on_r²SCAN's_structure_with_the_mean_potentials_aligned": {"r²SCAN": {"valence_band_top_eV": 0.0, "conduction_band_bottom_eV": 2.99}, "HSE06": {"valence_band_top_eV": -0.43, "conduction_band_bottom_eV": 3.45}}, "r²SCAN": {"moments_and_shares": "within VASP's atomic spheres", "nearest_atoms_of_the_replaced_atom_Å": {"O": [1.9, 1.9, 1.91, 2.07, 2.07, 2.07]}, "by_charge": {"0": {"is_settled": false, "nearest_atoms_Å": {"O": [2.17, 2.17, 2.17, 2.24, 2.24, 2.26]}, "guest_off_its_site_Å": 0.04, "largest_move_of_a_host_atom_Å": 0.57, "the_cell's_moment_μB": 1, "moment_on_the_guest_μB": 0.0, "highest_filled_orbital": {"eV": -0.11, "percent_on_the_guest": 0}, "lowest_empty_orbital": {"eV": 0.09, "percent_on_the_guest": 0}}, "-1": {"is_settled": false, "nearest_atoms_Å": {"O": [2.14, 2.14, 2.14, 2.22, 2.22, 2.22]}, "guest_off_its_site_Å": 0.02, "largest_move_of_a_host_atom_Å": 0.26, "the_cell's_moment_μB": 0, "highest_filled_orbital": {"eV": -0.3, "percent_on_the_guest": 0}, "lowest_empty_orbital": {"eV": 3.2, "percent_on_the_guest": 0}}}}, "HSE06": {"moments_and_shares": "Hirshfeld's and Voronoi's, in our DFT code", "nearest_atoms_of_the_replaced_atom_Å": {"O": [1.88, 1.88, 1.89, 2.09, 2.09, 2.09]}, "by_charge": {"0": {"is_settled": false, "nearest_atoms_Å": {"O": [2.16, 2.18, 2.18, 2.2, 2.24, 2.27]}, "guest_off_its_site_Å": 0.09, "largest_move_of_a_host_atom_Å": 0.46, "the_cell's_moment_μB": 1, "moment_on_the_guest_μB": 0.0, "highest_filled_orbital": {"eV": -0.16, "percent_on_the_guest": 0}, "lowest_empty_orbital": {"eV": 1.12, "percent_on_the_guest": 0}}, "-1": {"is_settled": false, "nearest_atoms_Å": {"O": [2.14, 2.15, 2.15, 2.21, 2.22, 2.22]}, "guest_off_its_site_Å": 0.04, "largest_move_of_a_host_atom_Å": 0.27, "the_cell's_moment_μB": 0, "highest_filled_orbital": {"eV": -0.33, "percent_on_the_guest": 0}, "lowest_empty_orbital": {"eV": 4.16, "percent_on_the_guest": 0}}}}, "DD-RSH-CAM": {"moments_and_shares": "Hirshfeld's and Voronoi's, in our DFT code", "nearest_atoms_of_the_replaced_atom_Å": {"O": [1.88, 1.88, 1.88, 2.09, 2.09, 2.09]}, "by_charge": {"+1": {"is_settled": false, "nearest_atoms_Å": {"O": [2.11, 2.12, 2.2, 2.21, 2.25, 2.26]}, "guest_off_its_site_Å": 0.14, "largest_move_of_a_host_atom_Å": 1.21, "the_cell's_moment_μB": 0, "highest_filled_orbital": {"eV": -0.08, "percent_on_the_guest": 0}, "lowest_empty_orbital": {"eV": 4.68, "percent_on_the_guest": 0}}, "0": {"is_settled": false, "nearest_atoms_Å": {"O": [2.15, 2.17, 2.17, 2.2, 2.24, 2.28]}, "guest_off_its_site_Å": 0.09, "largest_move_of_a_host_atom_Å": 0.46, "the_cell's_moment_μB": 1, "moment_on_the_guest_μB": 0.0, "highest_filled_orbital": {"eV": -0.21, "percent_on_the_guest": 0}, "lowest_empty_orbital": {"eV": 1.64, "percent_on_the_guest": 0}}, "-1": {"is_settled": false, "nearest_atoms_Å": {"O": [2.14, 2.14, 2.14, 2.23, 2.23, 2.23]}, "guest_off_its_site_Å": 0.03, "largest_move_of_a_host_atom_Å": 0.27, "the_cell's_moment_μB": 0, "highest_filled_orbital": {"eV": -0.31, "percent_on_the_guest": 0}, "lowest_empty_orbital": {"eV": 4.82, "percent_on_the_guest": 0}}}}}, "structure": {"host": {"relaxed_in": "r²SCAN", "relaxed_by": "our DFT code", "cell": {"a": 5.734, "c": 14.243}, "sites": [["Pb", "3a", 0, 0, 0], ["Pb", "3a", 0, 0, 0.4975], ["Zr", "3a", 0, 0, 0.7297], ["Ti", "3a", 0, 0, 0.2297], ["O", "9b", 0.1667, 0.8333, 0.2936], ["O", "9b", 0.1768, 0.8232, 0.7988]], "starting_structure": "a calculated one from the Materials Project"}, "defect_in_r²SCAN": {"supercell_vectors_Å": [[5.734, -6.621, -4.748], [-2.867, 8.276, -4.748], [5.734, 6.621, 4.748]], "the_16_nearest_atoms_from_the_guest_by_charge_Å": {"0, not settled": [["O", 1.8, -0.66, 1.01], ["O", -0.38, 1.89, 1.01], ["O", -1.46, -1.28, 0.98], ["O", 1.13, 1.19, -1.52], ["O", -1.64, 0.39, -1.49], ["O", 0.52, -1.6, -1.51], ["Pb", -0.01, 0.01, -3.38], ["Pb", -2.89, -1.7, -0.94], ["Pb", 0.0, 3.38, -0.96], ["Pb", 2.97, -1.67, -0.87], ["Pb", -2.86, 1.72, 1.46], ["Pb", -0.04, -3.37, 1.48], ["Pb", 2.94, 1.64, 1.49], ["Pb", -0.03, 0.0, 3.84], ["Zr", 2.86, 1.69, -2.36], ["Zr", -2.92, 1.64, -2.35]], "-1, not settled": [["O", 1.62, -0.99, 0.99], ["O", 0.01, 1.91, 0.97], ["O", -1.65, -0.94, 0.99], ["O", -1.42, 0.76, -1.53], ["O", 0.05, -1.61, -1.54], ["O", 1.38, 0.83, -1.54], ["Pb", 0.01, 0.02, -3.3], ["Pb", -2.93, -1.63, -0.89], ["Pb", 2.89, -1.7, -0.89], ["Pb", 0.06, 3.38, -0.92], ["Pb", -2.86, 1.65, 1.51], ["Pb", 0.03, -3.31, 1.51], ["Pb", 2.88, 1.68, 1.5], ["Pb", 0.0, -0.02, 3.86], ["Zr", 0.0, 3.32, 2.42], ["Zr", 0.0, -3.36, -2.39]]}}}, "notes": {"on all the methods": ["Charges from +1 to −1 were calculated, in a supercell of 60 atoms whose images lie 10.0 Å apart. There, at one mean-value k-point, away from Γ, VASP relaxed 15 defect structures with PBEsol, and then, with r²SCAN, the best at each charge that the defect held. A relaxation stops, often at its first step in the second functional, once it is predicted to gain under 4 meV more in the first or 8 meV in the second (16 after its first step), and that gain is counted. One that runs out of steps may have up to 50 meV left. The size correction (after Kumagai and Oba) uses a static permittivity of 30 to 177 by axis.", "At a charge of +1 at least one starting structure didn't settle, or moved atoms too far out for this cell, and is left out. No sure result came of the search for a distortion that traps a hole at a charge of −1, so a lower state at a charge of 0 may have been missed.", "Only the nearest neighbours are listed, so longer bonds may be left out.", "Every value leaves out spin–orbit coupling, which in r²SCAN narrows the host's gap by 0.03 eV (1%).", "The host was relaxed with its symmetry kept. On a coarser k-mesh that both codes took, VASP's gap with the supercell's PAW files differs from our DFT code's in HSE06 by −0.056 eV (−1.4%), and in DD-RSH-CAM by +0.013 eV (+0.3%). The conduction-band bottom is set by our DFT code's gap, so depths below it from VASP's cells would change by as much against VASP's own.", "DD-RSH-CAM's share of exact exchange comes from the electronic permittivity in r²SCAN, and wasn't made self-consistent. Fitted to the screening in the random-phase approximation on r²SCAN's bands, its inverse range is 1.40 Å⁻¹.", "The search can miss a lower structure. In the quickest 59 settled defects of a random sample, twelve further random starting structures at each charge that they held lowered the least energy at some Fermi level by over 0.1 eV in 8, in r²SCAN's first supercell, and by up to 1.3 eV (26% of that gap). This record's search had no such random structures.", "To scale any error here, 0.1 eV is 2.6% of this crystal's gap in HSE06. The tests and other runs of ours that the methods' notes cite mostly used earlier builds of the programs."], "on r²SCAN": ["The band edges are HSE06's, by our DFT code, 3.9 eV apart, with the top placed by VASP. Aligned by the mean electrostatic potential, HSE06's valence-band top lies 0.43 eV below r²SCAN's, and its conduction-band bottom 0.46 eV above r²SCAN's, whose gap is 2.99 eV with the supercell's settings. Unless it is said below, a deep level stays put while those edges move, so its depth changes by that edge's shift.", "The defect's levels aren't settled, since at a charge of +1 a rearrangement reached the far half of the cell. Started from the same rearrangement, the perfect supercell gains nothing that matters in PBEsol, so the rearrangement is the defect's own, and reaches too far for this cell.", "The study goes on without counting those runs of the defect, so none of the numbers below is settled. As the Fermi level rises through the gap, the defect's charge goes from 0 to −1. (0/−1) lies 0.20 eV above the valence-band top and 3.68 eV below the conduction-band bottom. At a charge of 0 the hole has a wide orbital made of the band's own states, so that hole's energy is counted from the valence-band top, and moves with it from r²SCAN to HSE06.", "At a charge of −1, it has 6 O at 2.14 to 2.22 Å, where Ti had 6 O at 1.89 to 2.09 Å. At a charge of 0, with one unpaired electron and 45% of the atoms' spin on one Pb and three O, it has 6 O at 2.17 to 2.26 Å, where Ti had 6 O at 1.89 to 2.09 Å.", "Formation energy, not settled: 0.87 eV with the Fermi level in mid-gap (2.61 eV at the valence-band top and −1.07 eV at the conduction-band bottom), under the conditions of growth that favour the defect most, with chemical potentials, counted from the elements at 0 K, of −8.31 eV for Y and −8.05 eV for Ti, in equilibrium with O₂ gas at 1000 K and 1 bar, solid PbO from the Materials Project, solid PbTiO₃ from the Materials Project, solid ZrO₂ from the Materials Project and solid Y₂Zr₄O₁₁ from our own calculations. Where the energy is below zero, the defect would form until it had moved the Fermi level. These energies put the crystal 31 meV per atom above its competing phases of other formulas, so it is taken as level with them, which narrows the chemical potentials' range or fixes them.", "At a charge of 0 the defect can capture an electron from the conduction-band bottom, which frees 3.68 eV. Its luminescence isn't settled, since its levels aren't, so these numbers are only for information. The atoms then move, by 7.5 amu^½ Å in mass-weighted distance, and give 0.19 eV to phonons, so the emission peaks at 3.49 eV. Of that relaxation, 0.18 eV is the correction for the cell's size, mostly for the ions' polarisation beyond it. The motion and its forces are only those within the cell. They relax too little within the cell for the phonons' energy to be told from noise, but by a classical estimate the band is 0.24 eV wide at half its height at 300 K. The two states' parabolas cross 15.6 eV up, which is the classical barrier to capture without light. Any error in HSE06's gap passes into these energies.", "These further numbers aren't settled. Another state at a charge of +1 isn't counted, since a rearrangement reached the far half of the cell. If it is counted, then by r²SCAN's own states, at +1, 0 and −1, (+1/−1) lies 0.82 eV above the valence-band top. At a charge of 0 the search for a trapped hole found one that is bound by 0.62 eV, but without the hole that structure relaxes in PBEsol to 0.37 eV below the counted one at −1. The distortion that traps the hole costs 0.61 eV, so that its light would peak at 2.65 eV.", "The chemical potentials rest on energies at 0 K in r²SCAN, by our DFT code, of the elements, the host and any competing phases, each relaxed within its symmetry and searched for lower magnetic states in small cells. Those phases were picked from lists of known and predicted crystals by earlier calculations and learned potentials' estimates, so one may have been missed. Unmeasured cells that seem to be only the host with a little of the guest weren't counted.", "The potentials depend on a compound of which our lists have no measured structure. If it isn't really so stable, the defect would usually cost less."], "on HSE06": ["The defect's levels aren't settled, since at a charge of +1 a rearrangement reached the far half of the cell. Started from the same rearrangement, the perfect supercell gains nothing that matters in PBEsol, so the rearrangement is the defect's own, and reaches too far for this cell. The study goes on without counting those runs of the defect, so none of the numbers below is settled.", "Our DFT code then relaxed the perfect cell and six of the defect's structures in HSE06, on the same lattice. The perfect cell's atoms moved by up to 0.04 Å, which gained 0.07 eV, and the defect's structures were given the same moves beforehand. The valence-band top and the gap of 3.92 eV are HSE06's by our DFT code for the crystal's own cell, whose atoms were relaxed likewise, but on a k-mesh and with its symmetry kept. That widened the gap by 0.04 eV.", "At each structure's end our DFT code searched for a lower electronic state, with the net spin free. The atoms were held in that search, so it can miss a state that is lower only once they have moved. For the states that count it found none more than 0.03 eV lower.", "At a charge of +1 the defect was also relaxed from the structure and spin that it has in DD-RSH-CAM, which gave the state that counts, whose gain on relaxing is from there. At a charge of 0 the defect was also relaxed from the structure and spin that it has in DD-RSH-CAM, which gave the state that counts, whose gain on relaxing is from there.", "As the Fermi level rises through the gap, the defect's charge goes from 0 to −1. (0/−1) lies 0.23 eV above the valence-band top and 3.69 eV below the conduction-band bottom.", "Counting from the valence-band top, the study from r²SCAN's energies, in HSE06's gap of 3.88 eV on r²SCAN's structure, has (0/−1) at 0.20 eV.", "At a charge of −1, it has 6 O at 2.14 to 2.22 Å, where Ti had 6 O at 1.87 to 2.11 Å. At a charge of 0, with one unpaired electron and 81% of the atoms' spin on one Pb and three O, it has 6 O at 2.16 to 2.27 Å, where Ti had 6 O at 1.87 to 2.11 Å.", "The defect's own relaxation in HSE06 gained 0.05 eV at +1, 0.06 eV at 0 and 0.03 eV at −1.", "At a charge of 0 the defect can capture an electron from the conduction-band bottom, which frees 3.69 eV. Its luminescence isn't settled, since its levels aren't, so these numbers are only for information. The atoms then move, by 11.3 amu^½ Å in mass-weighted distance, and give 1.01 eV to phonons, so the emission peaks at 2.68 eV. Of that relaxation, 0.25 eV is the correction for the cell's size, mostly for the ions' polarisation beyond it. The motion and its forces are only those within the cell. By the forces that set off that motion, the phonons' mean energy is 51 meV, and so the Huang–Rhys factor is 20. That makes the band 0.53 eV wide at half its height in the cold, and 0.61 eV at 300 K. The two states' parabolas cross 1.8 eV up, which is the classical barrier to capture without light. Any error in HSE06's gap passes into these energies.", "These further numbers aren't settled. Another state at a charge of +1 isn't counted, since a rearrangement reached the far half of the cell before the hybrid's own relaxation. If it is counted, then by HSE06's own states, at +1, 0 and −1, (+1/−1) lies 0.63 eV above the valence-band top."], "on DD-RSH-CAM": ["The defect's levels aren't settled, since at a charge of +1 a rearrangement reached the far half of the cell. Started from the same rearrangement, the perfect supercell gains nothing that matters in PBEsol, so the rearrangement is the defect's own, and reaches too far for this cell. The study goes on without counting those runs of the defect, so none of the numbers below is settled.", "Our DFT code then relaxed the perfect cell and six of the defect's structures in DD-RSH-CAM, on the same lattice. The perfect cell's atoms moved by up to 0.06 Å, which gained 0.17 eV, and the defect's structures were given the same moves beforehand. The valence-band top and the gap of 4.42 eV are DD-RSH-CAM's by our DFT code for the crystal's own cell, whose atoms were relaxed likewise, but on a k-mesh and with its symmetry kept. That widened the gap by 0.05 eV. DD-RSH-CAM's share of exact exchange falls from 100% at short range to 16% at long range, which is the inverse of the crystal's electronic permittivity, and is half way between at 0.3 Å. Where a band edge is made of d levels whose shell isn't full, DD-RSH-CAM's gap can be far too wide: by 1 to 3 eV in the monoxides from MnO to NiO (Liu et al., 2020, J. Phys.: Condens. Matter 32, 015502). In our tests it is 0.7 eV too wide in TiO₂, whose shell is empty, and in LiCoO₂, whose cobalt has no moment, it is 6.5 eV where HSE06 gives 4.2.", "At each structure's end our DFT code searched for a lower electronic state, with the net spin free. The atoms were held in that search, so it can miss a state that is lower only once they have moved. For the states that count it found none more than 0.03 eV lower.", "At a charge of +1 the defect was also relaxed from the structure and spin that it has in HSE06, which gave no clearly lower state that it holds tightly. At a charge of 0 the defect was also relaxed from the structure and spin that it has in HSE06, which gave no clearly lower state that it holds tightly.", "As the Fermi level rises through the gap, the defect's charge goes from +1 to 0, then −1. (+1/0) lies 0.03 eV above the valence-band top and 4.39 eV below the conduction-band bottom. (0/−1) lies 0.40 eV above the valence-band top and 4.02 eV below the conduction-band bottom.", "Counting from the valence-band top, the study from r²SCAN's energies, in HSE06's gap of 3.9 eV, has (0/−1) at 0.20 eV. That puts (0/−1) 3.68 eV below HSE06's conduction-band bottom.", "At a charge of −1, it has 6 O at 2.14 to 2.23 Å, where Ti had 6 O at 1.86 to 2.11 Å. At a charge of 0, with one unpaired electron and 84% of the atoms' spin on three O and one Pb, it has 6 O at 2.15 to 2.28 Å, where Ti had 6 O at 1.86 to 2.11 Å. At a charge of +1, it has 6 O at 2.11 to 2.26 Å, where Ti had 6 O at 1.86 to 2.11 Å, and one O atom has moved 1.2 Å off its site, and two O have formed a bond of 1.44 Å.", "The defect's own relaxation in DD-RSH-CAM gained 0.34 eV at +1, 0.53 eV at 0 and 0.05 eV at −1.", "At a charge of 0 the defect can capture an electron from the conduction-band bottom, which frees 4.02 eV. Its luminescence isn't settled, since its levels aren't, so these numbers are only for information. The atoms then move, by 11.6 amu^½ Å in mass-weighted distance, and give 1.11 eV to phonons, so the emission peaks at 2.90 eV. Of that relaxation, 0.24 eV is the correction for the cell's size, mostly for the ions' polarisation beyond it. The motion and its forces are only those within the cell. By the forces that set off that motion, the phonons' mean energy is 49 meV, and so the Huang–Rhys factor is 23. That makes the band 0.55 eV wide at half its height in the cold, and 0.64 eV at 300 K. The two states' parabolas cross 1.9 eV up, which is the classical barrier to capture without light. Any error in DD-RSH-CAM's gap passes into these energies.", "These further numbers aren't settled. Another state at a charge of +1 isn't counted, since a rearrangement reached the far half of the cell before the hybrid's own relaxation. If it is counted, then by DD-RSH-CAM's own states, at +1, 0 and −1, (+1/−1) lies 0.74 eV above the valence-band top.", "This Y has no valence electron left to give once the defect's charge is −1, so at +1 the further holes are on the host's atoms."]}, "run_times": ["HSE06 single point, with a search for lower states, in our DFT code (60 atoms): 20 s on one H200.", "HSE06 relaxation, with a search for lower states, in our DFT code (60 atoms): 18 s on one H200.", "HSE06 band edges of the host in our DFT code (10 atoms): 26 s on 16 vCPUs (AMD EPYC).", "HSE06 relaxation of the host's own cell in our DFT code (10 atoms): 149 s on 8 vCPUs (Intel Xeon).", "HSE06 band edges of the host in our DFT code (10 atoms): 80 s on 8 vCPUs (Intel Xeon).", "HSE06 relaxation, with a search for lower states, in our DFT code, 7 runs (60 atoms): 370 to 3,022 s each on 8 vCPUs (AMD EPYC, Intel Xeon).", "DD-RSH-CAM single point, with a search for lower states, in our DFT code (60 atoms): 26 s on one H200.", "DD-RSH-CAM relaxation, with a search for lower states, in our DFT code (60 atoms): 20 s on one H100.", "DD-RSH-CAM band edges of the host in our DFT code (10 atoms): 46 s on 16 vCPUs (AMD EPYC).", "DD-RSH-CAM relaxation of the host's own cell in our DFT code (10 atoms): 126 s on 8 vCPUs (AMD EPYC).", "DD-RSH-CAM band edges of the host in our DFT code (10 atoms): 94 s on 8 vCPUs (AMD EPYC).", "DD-RSH-CAM relaxation, with a search for lower states, in our DFT code, 8 runs (60 atoms): 624 to 4,177 s each on 8 vCPUs (AMD EPYC, Intel Xeon).", "HSE06 single point, with a search for lower states, in our DFT code (60 atoms): 193 s on 8 vCPUs (Intel Xeon).", "DD-RSH-CAM single point, with a search for lower states, in our DFT code (60 atoms): 177 s on 8 vCPUs (Intel Xeon)."]}